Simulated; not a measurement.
{"subject": "A step of wet etching: the Ge–Si bond of GeH₂–Si on an edge of a ten-atom cage cut from silicon and capped with H, as on a (100) face, with Si elsewhere, attacked in water by HF₂⁻, with 3 further water molecules", "context": "The cluster is a free molecule that stands for one site of SiGe, with no lattice to hold it. The etchant is met in buffered and dilute HF. Clusters and etchants are crossed systematically, so this needn't be a workable etch, and one step's rate isn't a film's etch rate.", "cluster_smiles": "[SiH2]1[SiH]2[SiH2][SiH]3[SiH2][SiH]1[SiH2][SiH:2]([SiH2]2)[GeH2:1]3", "etchant_smiles": "[F-:3].F", "numbered_atoms": "1 is the centre, 2 leaves it, and 3 or an atom like it attacks. Protons on N, O, S and halogens are free to move, so the names are of the starting forms.", "total_charge": -1, "method": {"search": "A learned potential (OrbMol-v2), with a correction for the solvent that we fitted to DFT, searched at random for the complexes, intermediates and saddles, with protons passing directly or by way of the other molecules. It kept only paths on which the named etchant breaks the named bond, though a water may bind the centre too, and which leave the cluster's other bonds whole. So an attack by another of the molecules, on another bond or on a capping group may be faster. Most of that search ran on a quicker network that we taught to copy the potential, which then refined the lowest. All structures are closed shells, so no path by way of radicals, or of the solid's own electrons and holes, was searched.", "structures_and_vibrations": "B3LYP-D4 in PySCF, in a C-PCM continuum of water with SMD's radii (but at least 2 Å for metals), then converged the lowest candidates, followed each saddle downhill to both its ends by relaxations in short steps, and gave the vibrations, by differences of its forces. Its basis is def2-SVP on H to F, and def2-TZVP on heavier atoms without the main groups' f functions, with diffuse functions on N, chalcogens and halogens. Every structure, vibration and energy here is from DFT or beyond. ", "energies": "Final energies are single points by PySCF, in the def2-TZVPD basis with density fitting, in SMD's continuum of water at 25 °C, with SMD18's radii for Br and I and at least 2 Å for each metal. Elements past Kr have def2's scalar-relativistic core potentials, and there is no other relativity, no spin–orbit coupling and no counterpoise correction. The second continuum is C-PCM, with 1.2 times the van der Waals radii (1.32 Å for H, and at least 2.4 Å for metals) and no surface tensions. The values in a vacuum are on the same structures. There most ions with two or more negative charges don't bind their last electrons, which only the basis holds in.", "charges_and_bond_orders": "Charges, Wiberg's bond orders (both in intrinsic atomic orbitals) and frontier levels are ωB97M-V's in SMD. Atoms are numbered by their lines in that point's own structure, and angles are in degrees.", "free_energies": "A free energy adds to each method's energy the zero-point and thermal terms of a rigid rotor and harmonic oscillator, with Grimme's free-rotor entropy for soft modes, at 1 mol/L. Each state is the lowest arrangement that was found for it, with no symmetry number or entropy of conformers, so values are for one bond. Changes of conformer and of hydrogen bonds, the moves of protons away from an intermediate's centre or within the reactants' and products' complexes, and a metal's uptake of water are all taken to be fast.", "barriers_and_rates": "The barrier is the largest rise in free energy along the path, from the separate reactants, their complex, or any intermediate that is reached before that rise's top. B3LYP-D4, with estimated thermal terms, judges which minima off the path are so reached. But where such a minimum seemed deep enough to raise the barrier, and its way in lay within about 30 kJ/mol of that top, ωB97M-V at 25 °C settles it for all methods. Every method's barrier is along the path that is lowest by ωB97M-V, which needn't be its own lowest. Rates are Eyring's, with no tunnelling or recrossing. The continuum is that of pure water at 25 °C at every temperature, which is a rough stand-in for a hot or concentrated bath, and its own entropy is counted in the energy. Bringing molecules together costs a gas's entropy here, so a barrier from the separate reactants probably grows too fast with temperature, by roughly 15 kJ/mol in 100 K, and these rates give no reliable activation energy."}, "known_errors": "These calculations missed their check against measurements, in every method. On 31 measured rates of molecules in water, ωB97M-V's barriers are 13 kJ/mol (17%) off on average, which is over a hundredfold in rate. It orders 49 of 53 clearly different pairs of molecules' rates rightly, but its differences are about as far off as the measured ones are large. Against 19 etch rates of Si, Ge and their compounds, each taken as one site's barrier, it's 27 kJ/mol (30%) off, and orders only 16 of 21 clear pairs rightly, so it doesn't predict selectivities. Its 22 activation energies are 30 kJ/mol (51%) too low on average. No molecule tested an oxidation, fluoride's attack on Si, or any bond of Si or Ge but Si–O, and nothing tested HfO₂, ZrO₂, a low-k film or any III–V compound but AlN. For bonds of Ge, ωB97M-V rightly makes SiGe slower than Si in TMAH, but with a barrier 40 kJ/mol (46%) too high. That of Ge in H₂O₂ is 57 (83%) too high, which wrongly makes it slower than Si there, though it really etches far faster. In our own tests, three new searches in place of the one, with an earlier and less thorough way of following them up, moved 102 barriers by 4 kJ/mol (6%) on average, 13 of them by over 10, and by at most 26. Converging and vibrating the structures again in a triple-zeta basis on every atom moved 21 smaller cases' barriers by 1.2 kJ/mol (1.4%) on average, and by at most 4. The forces leave out the grid's response. Adding it, on a finer grid, moved 34 structures' free energies by 0.3 kJ/mol on average (0.4% of a typical barrier), and by at most 3.", "separate_reactants": {"about": "The zero of every level is the cluster alone at 1 mol/L, and the etchant together with its waters at 1 mol/L, each in the continuum. The etchant's waters are arranged as in a further search, for forms with fewer hydrogen bonds, whose softer vibrations lower the free energy. ", "cluster": {"centre": "Ge10", "centre's_charge": 0.1, "centre's_neighbours": [{"atoms": "Ge10–Si8", "group": "SiH(Si)(Si), which leaves", "length_ang": 2.396, "bond_order": 0.99, "charge": 0.07}, {"atoms": "Ge10–Si4", "group": "SiH(Si)(Si)", "length_ang": 2.396, "bond_order": 0.99, "charge": 0.07, "angle_from_the_leaving_atom": 109}, {"atoms": "Ge10–H25", "group": "H", "length_ang": 1.546, "bond_order": 0.97, "charge": -0.06, "angle_from_the_leaving_atom": 110}, {"atoms": "Ge10–H26", "group": "H", "length_ang": 1.546, "bond_order": 0.97, "charge": -0.06, "angle_from_the_leaving_atom": 110}], "highest_filled_eV": -9.347, "lowest_empty_eV": 0.428}, "etchant_with_its_waters": {"molecules": "HF₂⁻ + 3 H₂O", "highest_filled_eV": -11.33, "imaginary_modes_counted_as_real_per_cm": ["52i"]}}, "mechanism": "direct: no adduct of the new group was found to lie on the path", "lowest_path_found": [{"point": "the reactants' complex", "molecules": "GeSi₉H₁₆ + HF₂⁻ + 3 H₂O", "free_energy_at_25_C_kJ_per_mol": {"ωB97M-V": 36.5, "PBE0-D3(BJ)": 33.5, "r²SCAN-D4": 33.1, "LC-ωPBE-D3(BJ)": 36.4, "ωB97M-V in C-PCM": 42.0}, "energy_without_thermal_terms_by_ωB97M-V_kJ_per_mol": -27.5, "centre": "Ge10", "centre's_charge": 0.1, "centre's_neighbours": [{"atoms": "Ge10–Si8", "group": "SiH(Si)(Si), which leaves", "length_ang": 2.395, "bond_order": 0.99, "charge": 0.08}, {"atoms": "Ge10–Si4", "group": "SiH(Si)(Si)", "length_ang": 2.395, "bond_order": 0.99, "charge": 0.07, "angle_from_the_leaving_atom": 109}, {"atoms": "Ge10–H30", "group": "H", "length_ang": 1.546, "bond_order": 0.97, "charge": -0.06, "angle_from_the_leaving_atom": 110}, {"atoms": "Ge10–H31", "group": "H", "length_ang": 1.546, "bond_order": 0.96, "charge": -0.06, "angle_from_the_leaving_atom": 110}]}, {"point": "saddle 1", "what": "Between the two ends of its descents, Ge10–F11 forms, Ge10–Si8 breaks and H32 moves from F12 to Si8.", "unstable_mode_per_cm": "1231i", "that_mode_mostly_changes": ["F12–H32", "Si8–H32"], "free_energy_at_25_C_kJ_per_mol": {"ωB97M-V": 165.2, "PBE0-D3(BJ)": 172.2, "r²SCAN-D4": 157.7, "LC-ωPBE-D3(BJ)": 182.5, "ωB97M-V in C-PCM": 166.7}, "energy_without_thermal_terms_by_ωB97M-V_kJ_per_mol": 113.5, "centre": "Ge10", "centre's_charge": 0.69, "centre's_neighbours": [{"atoms": "Ge10–Si8", "group": "SiH(Si)(Si), which leaves", "length_ang": 3.683, "bond_order": 0.06, "charge": -0.18}, {"atoms": "Ge10–Si4", "group": "SiH(Si)(Si)", "length_ang": 2.399, "bond_order": 0.97, "charge": 0.04, "angle_from_the_leaving_atom": 85}, {"atoms": "Ge10–F11", "group": "F", "length_ang": 1.853, "bond_order": 0.53, "charge": -0.6, "hydrogen_bonds_accepted": 1, "angle_from_the_leaving_atom": 164}, {"atoms": "Ge10–H30", "group": "H", "length_ang": 1.531, "bond_order": 0.95, "charge": -0.07, "angle_from_the_leaving_atom": 91}, {"atoms": "Ge10–H31", "group": "H", "length_ang": 1.536, "bond_order": 0.94, "charge": -0.08, "angle_from_the_leaving_atom": 65}], "other_changing_bonds": [{"atoms": "Si8–H32", "length_ang": 1.805, "bond_order": 0.59}, {"atoms": "F12–H32", "length_ang": 1.229, "bond_order": 0.32}]}, {"point": "the products' complex", "molecules": "GeSi₉H₁₇F₂⁻ + 3 H₂O", "free_energy_at_25_C_kJ_per_mol": {"ωB97M-V": 43.7, "PBE0-D3(BJ)": 67.3, "r²SCAN-D4": 48.9, "LC-ωPBE-D3(BJ)": 63.2, "ωB97M-V in C-PCM": 48.7}, "energy_without_thermal_terms_by_ωB97M-V_kJ_per_mol": -23.8, "centre": "Ge10", "centre's_charge": 0.77, "centre's_neighbours": [{"atoms": "Ge10–Si8", "group": "SiH₂(Si)(Si), which leaves", "length_ang": 6.45, "bond_order": 0, "charge": 0.22}, {"atoms": "Ge10–Si4", "group": "SiH(Si)(Si)", "length_ang": 2.389, "bond_order": 0.95, "charge": 0.04}, {"atoms": "Ge10–F11", "group": "F", "length_ang": 1.925, "bond_order": 0.43, "charge": -0.69, "hydrogen_bonds_accepted": 0}, {"atoms": "Ge10–F12", "group": "F", "length_ang": 2.124, "bond_order": 0.28, "charge": -0.66, "hydrogen_bonds_accepted": 2}, {"atoms": "Ge10–H30", "group": "H", "length_ang": 1.537, "bond_order": 0.93, "charge": -0.11}, {"atoms": "Ge10–H31", "group": "H", "length_ang": 1.538, "bond_order": 0.93, "charge": -0.11}], "imaginary_modes_counted_as_real_per_cm": ["9i"]}], "barrier": {"at_25_C_kJ_per_mol": {"ωB97M-V": 165.2, "PBE0-D3(BJ)": 172.2, "r²SCAN-D4": 157.7, "LC-ωPBE-D3(BJ)": 182.5, "ωB97M-V in C-PCM": 166.7}, "range_over_the_methods_kJ_per_mol": 24.8, "that_range_as_percent_of_ωB97M-V's_barrier": 15, "by_ωB97M-V_it_runs": "from the separate reactants to saddle 1", "its_parts_by_ωB97M-V_kJ_per_mol": {"energy_in_a_vacuum": 52.6, "the_continuum": 60.8, "zero_point_energy": -6.2, "thermal_enthalpy": -0.2, "minus_T_times_entropy": 58.2}}, "rates": [{"celsius": 25, "barrier_by_ωB97M-V_kJ_per_mol": 165.2, "log10_of_the_rate_per_second_with_1_mol_per_L_of_etchant": {"ωB97M-V": -16.2, "PBE0-D3(BJ)": -17.4, "r²SCAN-D4": -14.8, "LC-ωPBE-D3(BJ)": -19.2, "ωB97M-V in C-PCM": -16.4}, "log10_of_the_dilute_rate_constant_from_the_separate_reactants_by_ωB97M-V_L_per_mol_s": -16.2}, {"celsius": 80, "barrier_by_ωB97M-V_kJ_per_mol": 176.0, "log10_of_the_rate_per_second_with_1_mol_per_L_of_etchant": {"ωB97M-V": -13.2, "PBE0-D3(BJ)": -14.2, "r²SCAN-D4": -12.0, "LC-ωPBE-D3(BJ)": -15.7, "ωB97M-V in C-PCM": -13.4}}], "net_reaction": {"about": "That bond's reaction with the neutral reagent, between separate molecules in the continuum with no explicit water, each at 1 mol/L but for water, which is pure. Against eight measured equilibria, ωB97M-V's net reactions are 28 kJ/mol (109%) too favourable for the four in which HF replaces a borate's OH, and 6 (47%) off on average for the rest. Against the NBS tables (Wagman et al., J. Phys. Chem. Ref. Data 11, Suppl. 2, 1982), ωB97M-V in SMD hydrates a lone HF 14 kJ/mol (43%) too weakly, and a water 4 kJ/mol (16%) too strongly, which by itself makes the side with HF too high.", "smiles": "F + [SiH2]1[SiH]2[SiH2][SiH]3[SiH2][SiH]1[SiH2][SiH]([SiH2]2)[GeH2]3 >> [F][GeH2][SiH]1[SiH2][SiH]2[SiH2][SiH2][SiH2][SiH]([SiH2]2)[SiH2]1", "free_energy_at_25_C_kJ_per_mol": {"ωB97M-V": 11.3, "PBE0-D3(BJ)": 28.0, "r²SCAN-D4": 15.9, "LC-ωPBE-D3(BJ)": 22.0, "ωB97M-V in C-PCM": 18.0}, "energy_without_thermal_terms_by_ωB97M-V_kJ_per_mol": -19.0}, "other_saddles_or_held_points": {"about": "These are the structures' own B3LYP-D4 energies, with no thermal terms, above the reactants' complex. None is on the paths above.", "list": [{"between": ["the reactants' complex", "an intermediate with the bond broken and a new group on the centre"], "is_a_saddle": false, "energy_kJ_per_mol": 145.4, "changing_bonds_ang": ["Si–Ge 4.30"]}, {"between": ["the products' complex", "an intermediate with the bond broken and a new group on the centre"], "is_a_saddle": true, "energy_kJ_per_mol": 147.2, "changing_bonds_ang": ["Si–H 1.84", "F–H 1.39", "O–H 1.05", "O–H 1.27"]}, {"between": ["the reactants' complex", "an intermediate with the bond broken and a new group on the centre"], "is_a_saddle": true, "energy_kJ_per_mol": 152.6, "changing_bonds_ang": ["Si–Ge 4.14", "Ge–F 1.85", "Ge–O 3.31"]}, {"between": ["the products' complex", "an intermediate with the bond broken and a new group on the centre"], "is_a_saddle": true, "energy_kJ_per_mol": 158.5, "changing_bonds_ang": ["Si–H 1.87", "Ge–O 2.21", "O–H 1.23"]}]}, "starts_in_the_search": 9096, "series": ["MH₂–M′ in a ten-atom cage, as on a (100) face, in which what changes is the elements", "GeH₂–Si on an edge of a ten-atom cage cut from silicon and capped with H, as on a (100) face, with Si elsewhere with each etchant"], "run_times": ["search by a learned potential (OrbMol-v2) plus a model of solvation (38 atoms): 863 s on 32 vCPUs (AMD EPYC).", "convergence of saddles, with the descents to their ends, by B3LYP-D4 in C-PCM water, in PySCF, 7 runs (38 atoms): 276 to 6,570 s each on 32 vCPUs (AMD EPYC, Intel Xeon).", "relaxation of the lowest candidates by B3LYP-D4 in C-PCM water, in PySCF, 2 runs (38 atoms): 1,376 to 2,044 s each on 32 vCPUs (AMD EPYC).", "vibrations by B3LYP-D4 in C-PCM water, in PySCF, 8 runs (26 to 38 atoms): 820 to 2,612 s each on 32 vCPUs (AMD EPYC, Intel Xeon).", "def2-TZVPD single points in PySCF, in four functionals in SMD water, and in ωB97M-V also in C-PCM and a vacuum, 7 runs (38 atoms): 761 to 1,312 s each on 16 vCPUs (AMD EPYC, Intel Xeon).", "search by a learned potential (OrbMol-v2) plus a model of solvation, 3 runs (12 to 28 atoms): 41 to 333 s each on 16 vCPUs (AMD EPYC, Intel Xeon).", "relaxation of the lowest candidates by B3LYP-D4 in C-PCM water, in PySCF, 2 runs (26 to 28 atoms): 74 to 1,011 s each on 16 vCPUs (AMD EPYC).", "relaxation of the lowest candidates by B3LYP-D4 in C-PCM water, in PySCF, 2 runs (2 to 12 atoms): 12 to 105 s each on 4 vCPUs (AMD EPYC).", "vibrations by B3LYP-D4 in C-PCM water, in PySCF, 2 runs (2 to 12 atoms): 7 to 189 s each on 4 vCPUs (AMD EPYC).", "search by a learned potential (OrbMol-v2) plus a model of solvation (2 atoms): 11 s on 4 vCPUs (AMD EPYC).", "def2-TZVPD single points in PySCF, in four functionals in SMD water, and in ωB97M-V also in C-PCM and a vacuum, 2 runs (26 to 28 atoms): 373 to 729 s each on 8 vCPUs (AMD EPYC).", "def2-TZVPD single points in PySCF, in four functionals in SMD water, and in ωB97M-V also in C-PCM and a vacuum, 2 runs (2 to 12 atoms): 11 to 116 s each on 4 vCPUs (AMD EPYC, Intel Xeon)."]}